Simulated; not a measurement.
{"formula": "CuAs3O8", "space_group": "C2/m", "property": "phonon spectrum", "method": {"name": "harmonic phonons by finite displacements in r²SCAN", "program": "Our DFT code for the forces and phonopy 4.13 for the interpolation, with our own scripts for the force constants and sums", "known_error": "In our tests of r²SCAN, 11 of 136 crystals with a measured structure had an imaginary mode, and in 7 crystals whose lowest mode was at 20i to 73i cm⁻¹, VASP's lay within 9 cm⁻¹ of it."}, "notes": ["The force constants are from frozen waves at 6 distinct wavevectors, on a superlattice that is at least 9 Å across. The softest waves were calculated again with more k-points.", "The zone's boundary is listed only where a wave doubles the cell.", "The dispersion's lines are in the reciprocal axes of the conventional cell, and run from Γ up to the wave that doubles the primitive cell. A point with * is interpolated, which is least sure for the lowest branches, and can make a real mode imaginary. On a superlattice under 10 Å across, a low mode with * can be off by half or more, as one was in our test of HfVGe. Without the LO–TO splitting, its longitudinal modes may be too low at ζ = 0, and any interpolated point is less sure.", "A negative frequency is an imaginary one.", "Wavevectors q are in the reciprocal axes of the conventional cell.", "The remaining notes are on the crystal's structure and ground state.", "r²SCAN binds monovalent Cu in oxides too weakly against divalent Cu and the metal, by about 0.1 eV for each Cu atom in our test against measurement. So it makes Cu₂O unstable against CuO and Cu, though the real one is stable.", "r²SCAN puts Cu's and Ag's filled d levels too high, so such a compound's gap is typically 0.8 to 1.5 eV too narrow, and can close."], "caution": "Some of these results are doubtful; see the notes after them.", "values": {"has_imaginary_modes": true, "most_imaginary_frequency_cm-1": -66, "most_imaginary_at": "q = (1, 0, 0)", "highest_frequency_cm-1": 941, "optical_frequencies_at_gamma_cm-1": [39, 70, 73, 136, 144, 160, 169, 222, 243, 248, 251, 264, 302, 342, 354, 357, 388, 401, 411, 452, 452, 475, 482, 547, 550, 681, 707, 728, 783, 831, 847, 924, 940], "frequencies_at_zone_boundary_cm-1": {"q = (1, 0, 0)": [-66, 49, 65, 79, 108, 126, 127, 151, 182, 196, 216, 238, 239, 253, 276, 290, 307, 335, 354, 382, 426, 433, 473, 482, 483, 501, 503, 583, 680, 712, 779, 794, 826, 847, 933, 935], "q = (1, 0, 1/2)": [-40, 65, 65, 90, 109, 127, 136, 142, 154, 182, 236, 239, 239, 244, 274, 294, 307, 328, 353, 394, 427, 432, 454, 483, 484, 489, 523, 580, 680, 711, 780, 802, 818, 846, 934, 935], "q = (0, 0, 1/2)": [-30, 28, 38, 68, 68, 81, 127, 131, 160, 173, 227, 239, 240, 265, 268, 303, 335, 354, 360, 388, 403, 407, 452, 460, 473, 475, 551, 564, 681, 708, 729, 782, 844, 847, 925, 941], "q = (1/2, 1/2, 1/2)": [47, 63, 64, 109, 111, 141, 158, 158, 199, 210, 213, 245, 253, 274, 274, 297, 300, 341, 360, 373, 399, 422, 455, 477, 481, 482, 536, 551, 723, 758, 774, 779, 816, 854, 929, 937], "q = (1/2, 1/2, 0)": [51, 56, 87, 99, 106, 131, 165, 179, 187, 203, 214, 243, 254, 273, 282, 295, 304, 341, 361, 376, 390, 422, 466, 471, 479, 486, 527, 555, 723, 760, 773, 785, 814, 856, 931, 933]}, "dispersion_cm-1": {"(ζ, 0, 0)": {"ζ = 0": [0, 0, 0, 39, 70, 73, 136, 144, 161, 169, 222, 243, 248, 251, 264, 302, 342, 354, 357, 388, 401, 411, 452, 452, 475, 482, 547, 550, 681, 707, 728, 783, 831, 847, 924, 940], "ζ = 1/2*": [-55, 38, 65, 80, 88, 125, 132, 137, 163, 170, 223, 232, 257, 258, 267, 295, 320, 333, 365, 398, 402, 438, 449, 473, 476, 480, 532, 569, 679, 711, 747, 797, 824, 850, 927, 938], "ζ = 1": [-66, 49, 65, 79, 108, 126, 127, 151, 182, 196, 216, 238, 239, 253, 276, 290, 307, 335, 354, 382, 426, 433, 473, 482, 483, 501, 503, 583, 680, 712, 779, 794, 826, 847, 933, 935]}, "(0, ζ, 0)": {"ζ = 0": [0, 0, 0, 39, 70, 73, 136, 144, 161, 169, 222, 243, 248, 251, 264, 302, 342, 354, 357, 388, 401, 411, 452, 452, 475, 482, 547, 550, 681, 707, 728, 783, 831, 847, 924, 940], "ζ = 1/2*": [57, 64, 75, 101, 113, 118, 170, 188, 198, 199, 210, 230, 244, 272, 277, 299, 330, 331, 363, 366, 396, 439, 448, 472, 482, 483, 527, 558, 736, 752, 772, 784, 809, 858, 928, 936], "ζ = 1": [-66, 49, 65, 79, 108, 126, 127, 151, 182, 196, 216, 238, 239, 253, 276, 290, 307, 335, 354, 382, 426, 433, 473, 482, 483, 501, 503, 583, 680, 712, 779, 794, 826, 847, 933, 935]}, "(0, 0, ζ)": {"ζ = 0": [0, 0, 0, 39, 70, 73, 136, 144, 161, 169, 222, 243, 248, 251, 264, 302, 342, 354, 357, 388, 401, 411, 452, 452, 475, 482, 547, 550, 681, 707, 728, 783, 831, 847, 924, 940], "ζ = 1/4*": [-19, 19, 36, 51, 69, 71, 133, 140, 163, 167, 224, 241, 246, 256, 267, 303, 339, 354, 359, 388, 402, 409, 452, 455, 475, 478, 548, 558, 681, 708, 729, 783, 836, 848, 924, 941], "ζ = 1/2": [-30, 28, 38, 68, 68, 81, 127, 131, 160, 173, 227, 239, 240, 265, 268, 303, 335, 354, 360, 388, 403, 407, 452, 460, 473, 475, 551, 564, 681, 708, 729, 782, 844, 847, 925, 941]}}, "density_of_states": {"bin_width_cm-1": 50, "percent_of_modes": [2, 9, 8, 7, 8, 8, 7, 7, 5, 10, 3, 3, 0, 1, 5, 5, 4, 2, 6], "percent_imaginary": 0.9}, "mean_frequency_cm-1": null, "zero_point_energy_meV_per_atom": null, "vibrational_entropy_J_per_K_mol_atoms": null, "isochoric_heat_capacity_J_per_K_mol_atoms": null}, "structure": {"cell": {"a": 8.058, "b": 5.256, "c": 7.549, "beta": 98.7}, "sites": [["Cu", "2a", 0, 0, 0], ["As", "2c", 0, 0, 0.5], ["As", "4i", 0.3257, 0, 0.2958], ["O", "4i", 0.2212, 0, 0.4775], ["O", "4i", 0.2253, 0, 0.0906], ["O", "8j", 0.0401, 0.2421, 0.6785]], "relaxed_in": "r²SCAN", "starting_structure": "a calculated one from the Open Quantum Materials Database"}, "ground_state": {"method": "r²SCAN", "program": "our DFT code", "energy_above_hull_meV_per_atom": 100, "magnetic_order": "none"}, "notes_on_the_results": {"notes": ["With so small a gap the electrons are smeared by 0.15 eV, as a metal's are, which can put some of them across it.", "The band gap in r²SCAN is too small for Born charges, so the LO–TO splitting is left out near Γ, and the top of each band of modes may be too low. So may the highest frequency, and any gap between the bands may be too wide or not be real.", "There are imaginary modes at 3 of the 6 wavevectors that were calculated. The lowest calculated mode is 66i cm⁻¹ at the zone-boundary point q = (1, 0, 0). It has 97% of its kinetic energy on O. O moves furthest. So the crystal would distort at 0 K, unless zero-point motion prevents it. Heat can make such a structure stable, which harmonic phonons can't show.", "The sums over the modes don't count as values, since they need every mode to be real. With every imaginary mode, which is 0.9% of all, taken as a real one of the same size, the sums over the zone give a mean frequency of 401 cm⁻¹, a zero-point energy of 74.5 meV per atom, and at 298 K an entropy of 19.9 and a heat capacity of 18.0 J/(K·mol of atoms). The lowest gap in the spectrum runs from 583 to 677 cm⁻¹.", "The remaining notes are on the crystal's structure and ground state.", "The crystal's relaxation moved far from the starting structure."]}, "run_times": {"this_property": ["Our DFT code, r²SCAN single point, 155 runs: from 9 s (12 atoms, 384 k-points) to 2.2 min (24 atoms, 432 k-points) on 16 vCPUs (AMD EPYC), summing to 1.8 h.", "phonopy, phonon spectrum and thermal properties from given force constants (12 atoms): 2 s on 4 vCPUs (Intel Xeon).", "phonopy, phonon density of states from given force constants (12 atoms): 2 s on 4 vCPUs (Intel Xeon).", "phonopy, phonon dispersion from given force constants (12 atoms): 1 s on 4 vCPUs (Intel Xeon).", "Together these used 29 vCPU-hours."]}}